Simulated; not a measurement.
{"formula": "FeCo", "space_group": "Cmmm", "property": "magnetic ground state among collinear orders", "method": {"name": "r²SCAN", "program": "dft", "known_error": "On metals of V to Ni other than oxides and halides in our tests, it told rightly whether a magnet has a net moment or is an antiferromagnet in 82 of 96, made strong magnets' net moments 14% too large on average, and gave moments to 13 of 22 that have no magnetic order. Its competing phases and elements may have used any of our builds. Put on one zero, their energies agreed within 0.13 meV per atom in nine of ten, but about one magnetic run in fifty ended in another state."}, "notes": ["The moments are spins alone, and a site's is that within a sphere whose radius is about 0.4 of its atom's shortest bond.", "A label such as Fe1 counts that element's sites, in the structure's order.", "Moments that are too large can reverse the polarisation's sign, as they do in iron.", "r²SCAN puts the magnetic metals Cr, Fe and Co too low in energy beside many of their compounds, so one that has been made can seem unstable, most of all where that element is among its competing phases.", "In our tests r²SCAN made most magnetic metals' net moments too large, a few by over half. A weak moment can be several times too large, and even a large one may not be real."], "caution": "Some of these results are doubtful; see the notes after them.", "values": {"magnetic_order": "ferromagnetic", "kind_of_order_is_decided_in_this_method": true, "net_moment_μB_per_formula_unit": 4.7, "magnetisation_T": 2.41, "site_moments_μB": {"Fe1": 2.88, "Fe2": 2.97, "Co1": 2.05, "Co2": 1.99}, "spin_polarisation_at_fermi_level_percent": -47, "list_of_orders": [{"order": "parallel spins", "energy_meV_per_magnetic_atom": 0}, {"order": "spins opposed in none of the Co1–Co2 pairs at 2.45 Å, 1/3 of the Co2–Fe2 pairs at 2.45 Å, none of the Co1–Fe1 pairs at 2.45 Å and none of the Co2–Fe1 pairs at 2.83 Å", "energy_meV_per_magnetic_atom": 184}, {"order": "spins opposed in all of the Co1–Co2 pairs at 2.45 Å, none of the Co2–Fe2 pairs at 2.45 Å, all of the Co1–Fe1 pairs at 2.45 Å and none of the Co2–Fe1 pairs at 2.83 Å", "energy_meV_per_magnetic_atom": 241}]}, "measured": ["Measured on FeCo (bcc, Im-3m): saturation magnetisation 2.45 T (300 K).", "Measured on FeCo (phase not stated): saturation magnetisation 2.4 T (Permendur, nominal 50% Co 50% Fe).", "Measured on FeCo (Pm-3m): saturation moment per atom 2.42 μB (ordered alloy).", "Measured on CoFe (Pm-3m): saturation moment per atom 2.5 μB (0 K).", "Measured on CoFe (CsCl type (B2), Pm-3m): saturation moment per atom 2.35 μB (atomically ordered)."], "structure": {"cell": {"a": 4.004, "b": 12.051, "c": 2.828}, "sites": [["Fe", "2a", 0, 0, 0], ["Fe", "4j", 0, 0.1685, 0.5], ["Co", "2c", 0.5, 0, 0.5], ["Co", "4i", 0, 0.3342, 0]], "relaxed_in": "r²SCAN", "starting_structure": "a calculated one from the Alexandria database"}, "ground_state": {"method": "r²SCAN", "program": "dft", "energy_above_hull_meV_per_atom": 68}, "notes_on_the_results": {"notes": ["By their coarse meshes of k-points, the list's energies can be several meV off.", "The polarisation is averaged over about 0.1 eV, and is negative since it favours the minority spin.", "The crystal lies 68 meV per atom above another structure of this formula, a measured one (COD 9004229) in space group Pm-3m.", "This is the lowest state found from 30 collinear starts. The list's distances and energies, per Fe or Co atom, are from rougher runs with fewer k-points, on the structure relaxed from parallel spins. With the two compared states relaxed and with the full k-points, the best other state lies 171 meV per Fe or Co atom higher. The list leaves out further states, from +275 up."]}}